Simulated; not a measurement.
{"formula": "La3AgAu3", "space_group": "Imm2", "property": "relaxed structure and formation energy", "method": {"name": "r²SCAN", "program": "our DFT code", "known_error": "On alloys and other crystals with few anions or none in our tests, it missed measured formation enthalpies by 0.05 eV per atom and volumes by 1.5% on average. Its competing phases and elements may have used any of our builds. Put on one zero, their energies agreed within 0.13 meV per atom in nine of ten, but about one magnetic run in fifty ended in another state."}, "notes": ["A learned potential took the relaxation's first steps, and DFT finished it. No distortion of lower symmetry was looked for, except any that an order of spins or orbitals brings, so the crystal may be unstable against one.", "The values with spin–orbit coupling rest on a further run, with no atom moved. All the others leave it out. In our tests on six compounds, our DFT code and VASP differed by 0.01 eV per atom on average in the coupling's effect on the formation energy.", "The hull is built from a list of measured and predicted phases of these elements, in the same method. Most of those were relaxed by a learned potential and then loosely by DFT, which in a few left the potential's cell as it was.", "In our tests the cohesive energies of 22 transition metals missed by 0.4 eV per atom on average, and a compound carries its elements' errors in proportion.", "The states at the Fermi level are averaged over about 0.1 eV.", "A label such as La1 counts that element's sites, in the structure's order.", "The formation energy is relative to double hcp La, fcc Ag and fcc Au.", "Our list of phases has no other structure of this formula, so none was compared."], "values": {"formation_energy_eV_per_atom": -0.751, "energy_above_hull_meV_per_atom": 36, "cohesive_energy_eV_per_atom": 4.31, "band_gap_eV": 0.0, "states_at_fermi_level_per_eV_per_atom": 0.7, "unenhanced_sommerfeld_coefficient_mJ_per_K2_per_mol_of_atoms": 1.66, "density_g_per_cm3": 9.84, "volume_Å3_per_atom": 26.88, "magnetic_order": "none", "formation_energy_with_spin_orbit_eV_per_atom": -0.773, "band_gap_with_spin_orbit_eV": 0.0, "states_at_fermi_level_with_spin_orbit_per_eV_per_atom": 0.68, "dimensions_of_bonding": 3, "is_polar": true, "nearest_neighbours_Å": {"Ag–Au": 2.71, "Au–Au": 2.93, "La–Au": 3.07}, "neighbours": {"La1": "7 Au (4 at 3.07, 2 at 3.14 and 1 at 3.43 Å) and 6 La (2 at 4.03 and 4 at 4.11 Å)", "La2": "5 Au (4 at 3.09 and 1 at 3.32 Å), 2 Ag at 3.16 Å and 6 La (2 at 4.03 and 4 at 4.11 Å)", "La3": "8 Au (4 at 3.26, 2 at 3.69 and 2 at 3.86 Å), 4 Ag at 3.38 Å and 2 La at 4.03 Å", "Ag": "3 Au (1 at 2.71 and 2 at 2.88 Å) and 6 La (2 at 3.16 and 4 at 3.38 Å)", "Au1": "2 Au at 2.93 Å and 7 La (4 at 3.07, 1 at 3.32 and 2 at 3.69 Å)", "Au2": "2 Ag at 2.88 Å and 7 La (4 at 3.09, 1 at 3.43 and 2 at 3.86 Å)", "Au3": "1 Ag at 2.71 Å, 2 Au at 2.93 Å and 6 La (2 at 3.14 and 4 at 3.26 Å)"}, "lowest_mixture_of_other_formulas": [{"formula": "LaAu", "space_group": "Cmcm", "share_of_atoms": 0.429, "formation_energy_eV_per_atom": -0.9, "structure_is_from": "the Materials Project"}, {"formula": "La3Ag4Au2", "space_group": "P-62m", "share_of_atoms": 0.321, "formation_energy_eV_per_atom": -0.545, "structure_is_from": "our own calculations"}, {"formula": "La3Au4", "space_group": "R-3", "share_of_atoms": 0.25, "formation_energy_eV_per_atom": -0.904, "structure_is_by_analogy": true}], "energy_above_that_mixture_meV_per_atom": 36}, "structure": {"cell": {"a": 4.035, "b": 4.509, "c": 20.686}, "sites": [["La", "2a", 0, 0, 0], ["La", "2a", 0, 0, 0.3654], ["La", "2b", 0, 0.5, 0.175], ["Ag", "2b", 0, 0.5, 0.7475], ["Au", "2a", 0, 0, 0.5258], ["Au", "2a", 0, 0, 0.8342], ["Au", "2b", 0, 0.5, 0.6166]], "relaxed_in": "r²SCAN", "before_relaxation": {"source": "a calculated one from the Alexandria database", "space_group": "Imm2", "cell": {"a": 4.066, "b": 4.52, "c": 20.747}, "sites": [["La", "2a", 0, 0, 0], ["La", "2a", 0, 0, 0.3671], ["La", "2b", 0, 0.5, 0.1759], ["Ag", "2b", 0, 0.5, 0.7488], ["Au", "2a", 0, 0, 0.5259], ["Au", "2a", 0, 0, 0.8366], ["Au", "2b", 0, 0.5, 0.617]]}}, "notes_on_the_results": {"notes": ["No lower state came from starting with parallel or opposed spins."]}, "run_times": {"relaxation_and_ground_state": ["The learned potential PET-MAD, first guess at the structure, which DFT may not use (7 atoms): 10 s on 4 vCPUs (AMD EPYC).", "Our DFT code, r²SCAN single point, 10 runs (7 atoms): from 13 s (160 k-points, light settings) to 34 s (480 k-points) on 4 vCPUs (AMD EPYC), summing to 3.9 min.", "Our DFT code, r²SCAN single point, 2 runs (14 atoms, 100 k-points, spin-polarised, light settings): 25 to 40 s each on 16 vCPUs (AMD EPYC).", "Our DFT code, r²SCAN relaxation (7 atoms, 200 k-points, 5 steps): 15 s on 16 vCPUs (AMD EPYC).", "Our DFT code, r²SCAN single point with band energies (7 atoms, 240 k-points, bands at 239 k-points): 24 s on 16 vCPUs (AMD EPYC).", "Our DFT code, r²SCAN single point with density of states (7 atoms, 147 k-points, 1,176-point k-mesh for the density of states): 13 s on 16 vCPUs (AMD EPYC).", "Our DFT code, r²SCAN+SOC single point with density of states (7 atoms, 147 k-points, 1,176-point k-mesh for the density of states): 46 s on 16 vCPUs (AMD EPYC).", "Together these used 60 vCPU-minutes."]}}